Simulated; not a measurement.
{"formula": "CuFeCr4S8", "space_group": "F-43m", "property": "magnetic ordering temperature, exchange couplings and magnons", "method": {"name": "r²SCAN linear response, with a classical Monte Carlo", "program": "The DFT code and UppASD 6.0.2"}, "notes": ["The spins are turned slightly, with all the electrons free to relax, and the energy is mapped on E = −Σ J e·e over pairs of unit vectors, so a positive J favours parallel spins.", "In a ferrimagnet the Curie–Weiss temperature describes only the susceptibility far above the transition, and says little about the transition itself.", "The magnons are from linear spin-wave theory without anisotropy.", "The Curie–Weiss temperature is much rougher than an ordering temperature, and can have the wrong sign where couplings compete.", "A coupling's neighbours are the number of such pairs that an atom of its first site has, on average.", "An element's sites are numbered as they come in the structure.", "The remaining notes are on the crystal's structure and ground state.", "r²SCAN's large moments can open a gap in a chalcogenide or pnictide of Fe, Co or Ni that is really a metal, as FeSe is, though a real gap may also be over twice as wide.", "r²SCAN can choose the wrong magnetic order, or give one to a crystal that really has none."], "structure": {"cell": {"a": 9.907}, "sites": [["Cu", "4a", 0, 0, 0], ["Fe", "4c", 0.25, 0.25, 0.25], ["Cr", "16e", 0.6272, 0.6272, 0.6272], ["S", "16e", 0.3826, 0.3826, 0.3826], ["S", "16e", 0.8669, 0.8669, 0.8669]], "relaxed_in": "r²SCAN", "starting_structure": "a measured one from the Crystallography Open Database"}, "values": {"curie_temperature_K": 332, "mean_field_temperature_K": 445, "curie_weiss_temperature_K": -381, "model_keeps_the_order": true, "magnon_bandwidth_meV": 84, "spin_wave_stiffness_meV_Å2": 397, "exchange_stiffness_pJ_per_m": 4.6, "mean_spins_with_what_they_induce_μB": {"Fe": 4.34, "Cr": 2.84}, "chief_couplings": [{"pair": "Cr–Cr", "distance_Å": 3.44, "neighbours": 3, "spins": "parallel", "J_meV": 9.7}, {"pair": "Cr–Cr", "distance_Å": 3.56, "neighbours": 3, "spins": "parallel", "J_meV": 2.9}, {"pair": "Cr–Cr", "distance_Å": 6.07, "neighbours": 12, "spins": "parallel", "J_meV": 0.7}, {"pair": "Fe–Cr", "distance_Å": 4.11, "neighbours": 12, "spins": "opposed", "J_meV": -15.7}, {"pair": "Fe–Cr", "distance_Å": 6.41, "neighbours": 12, "spins": "opposed", "J_meV": -2.8}, {"pair": "Fe–Fe", "distance_Å": 7.01, "neighbours": 12, "spins": "parallel", "J_meV": -3.7}, {"pair": "Fe–Fe", "distance_Å": 9.91, "neighbours": 6, "spins": "parallel", "J_meV": -1.1}]}, "measured": ["Measured on Cu0.5Fe0.5Cr2S4 (alloy, spinel, Fd-3m): Curie temperature 350 K (polycrystal, approximate, in 5 kOe field).", "Measured on Cu0.5Fe0.5Cr2S4 (alloy, spinel, Fd-3m): Curie temperature 340 K (approximate, earlier report)."], "ground_state": {"method": "r²SCAN", "program": "dft", "energy_above_hull_meV_per_atom": 0, "magnetic_order": "ferrimagnetic"}, "notes_on_the_results": {"notes": ["In this calculation it is an insulator, with a gap of 0.29 eV. That is judged on a k-mesh, between whose points so narrow a gap may close. The moment on S1 (0.11 μB) counts as induced, and not as a spin. Induced moments are by Hirshfeld's partitioning.", "All of one atom's couplings add up to: Fe +172, Cr +95.9 meV. In such a sum each counts as positive where it favours this order. The model fades them out between 7 and 14 Å, and each sum is of the faded ones, though the chief couplings are given whole. In the model, parallel spins lie 88 meV per spin above this order, with the structure held.", "In the model this order is stable against every small turn, so no spiral, canting or other order lies lower.", "The response is on a k-mesh of 125 points, with a smearing of 0.05 eV.", "With the same couplings, quantum spins that all had one S would have mean-field and Curie–Weiss temperatures (S + 1)/S times as large as these classical ones. But the model's moments differ in size, and if the real spins do too, no such factor holds.", "For Cr, Mn, Fe and Ni, r²SCAN's couplings are usually too strong (judging by Alaei et al., arXiv:2504.15764). Classical spins order too low, which partly hides that in the temperature."]}, "run_times": {"this_property": ["r²SCAN single point (14 atoms, 4×4×4 k-mesh, spin-polarised, light settings): 13 s on 4 vCPUs (AMD EPYC).", "r²SCAN single point with exchange couplings (14 atoms, 5×5×5 k-mesh, spin-polarised): 2.5 min on 16 vCPUs (Intel Xeon).", "UppASD, classical Heisenberg Monte Carlo temperature scan with the model's ground state and spin waves (5 spins and 581 couplings per cell, supercells of some thousands of spins): 2.4 min on 2 vCPUs (AMD EPYC).", "Together these used 46 vCPU-minutes."]}}